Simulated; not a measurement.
{"formula": "K2BiWO4(PO4)", "space_group": "Ibca", "property": "elastic stiffness", "method": {"name": "r²SCAN, from the stresses under strains of about 1% with the atoms relaxed, at 0 K", "program": "dft", "known_error": "In our tests of r²SCAN on semiconductors and insulators without moments, the bulk modulus was typically 6% from the measured one (167 crystals), and the shear modulus 4%, mostly too high (57)."}, "notes": ["The constants are the independent ones, in Voigt's notation, with x along a and y in the plane of a and b.", "The first three moduli are a polycrystal's, as Hill's means of Reuss's and Voigt's bounds, and they give the sound speeds and the Debye temperature. The hydrostatic bulk modulus is a single crystal's, in the limit of zero pressure. The minimum conductivity is Cahill's estimate of what vibrations alone would carry in the same solid fully disordered, at high temperature, and isn't the crystal's.", "An elastically stable crystal can still have unstable vibrations.", "The values leave out spin–orbit coupling.", "The remaining notes are on the crystal's structure and ground state.", "With spin–orbit coupling a gap in r²SCAN is usually too narrow, so it needn't be nearer the real one than the gap without."], "caution": "Some of these results are doubtful; see the notes after them.", "values": {"bulk_modulus_GPa": 53.3, "shear_modulus_GPa": 19.4, "young_modulus_GPa": 51.8, "poisson_ratio": 0.34, "elastically_stable": true, "elastic_constants_GPa": {"C11": 109, "C12": 37.9, "C13": 22.5, "C22": 117, "C23": 27.2, "C33": 86.6, "C44": 15.8, "C55": 6.3, "C66": 20.1}, "density_g_per_cm3": 4.81, "hydrostatic_bulk_modulus_GPa": 52.5, "bulk_modulus_bounds_GPa": [52.5, 54.2], "shear_modulus_bounds_GPa": [15.3, 23.4], "universal_anisotropy_index": 2.7, "bulk_over_shear_modulus": 2.76, "young_moduli_along_x_y_z_GPa": [94.4, 98.7, 78.3], "linear_compressibilities_along_x_y_z_per_TPa": [5.76, 4.71, 8.57], "longitudinal_sound_speed_km_per_s": 4.06, "transverse_sound_speed_km_per_s": 2.01, "mean_sound_speed_km_per_s": 2.25, "debye_temperature_K": 262, "minimum_lattice_thermal_conductivity_W_per_m_K": 0.69}, "structure": {"cell": {"a": 7.059, "b": 12.482, "c": 19.764}, "sites": [["K", "16f", 0.0318, 0.0788, 0.1557], ["Bi", "8d", 0.25, 0.3297, 0], ["W", "8e", 0, 0.25, 0.3316], ["P", "8d", 0.25, 0.0726, 0], ["O", "16f", 0.0599, 0.1379, 0.7813], ["O", "16f", 0.0811, 0.15, 0.0111], ["O", "16f", 0.2037, 0.2178, 0.3825], ["O", "16f", 0.2232, 0.0004, 0.5618]], "relaxed_in": "r²SCAN", "starting_structure": "a measured one from the Crystallography Open Database"}, "ground_state": {"method": "r²SCAN", "program": "dft", "energy_above_hull_meV_per_atom": 1, "magnetic_order": "none"}, "notes_on_the_results": {"notes": ["The crystal is so anisotropic that its polycrystal's shear modulus, and what follows from that, is only a rough guide.", "The remaining notes are on the crystal's structure and ground state.", "The ground state's band edges weren't searched for again with spin–orbit coupling, so its gap with that may be too wide.", "Without spin–orbit coupling, a wide gap in r²SCAN of an oxide of Bi is typically within about 10% of the measured edge of absorption."]}, "run_times": {"this_property": ["r²SCAN relaxation in a fixed cell for the elastic constants, 7 runs (52 atoms, 24 k-points): from 11 s (3 steps) to 2.1 min (7 steps) on 16 vCPUs, summing to 6.2 min."]}}